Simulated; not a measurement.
{"series": "Wet etching of In(OH)F(H₂O)–OIn(OH)₂(H₂O), with 3 further water molecules", "what_changes": "the etchant", "about": "These values are gathered from the members' own records, and the series may have further members that aren't given here. A pair of members is compared in the methods that have both. The methods disagree on it if two put it in opposite orders, each by more than any stated margin, and it's otherwise too close to tell if one is within that margin. Signs are counted likewise. A percentage is null where the mean size is within the margin. Agreement between methods doesn't show that they're right.", "quantities": [{"quantity": "the free-energy barrier at 25 °C, in kJ/mol, as the largest rise from the separate reactants, their complex or an intermediate", "methods_and_checks": ["Each cluster is a free molecule, whose name gives the bond that breaks after a dash, or as atoms 1 and 2 of its SMILES, and one step's rate isn't a film's etch rate. The functionals' values are def2-TZVPD single points by PySCF 2.15.1, in SMD water unless another continuum is named, on B3LYP-D4's structures, which a learned potential proposed, and with B3LYP-D4's vibrations. Any CCSD(T) is Psi4 1.11's DLPNO, with MP2's correction to the basis limit and ωB97M-V's solvation. The separate reactants are the cluster alone, and the etchant with its waters, each at 1 mol/L but for water, which is pure. Every method's barrier is along the path whose top is the lowest found by ωB97M-V, though it may start from a minimum beside that path, and every method's highest free energy is on that same path, which needn't be the lowest by the other methods. These calculations missed their check against measurements. ωB97M-V's barriers are 13 kJ/mol (17%) off on average for molecules in water, and order 49 of 53 clearly different pairs rightly, but its differences are about as far off as the measured ones are large. Against films' etch rates it's 27 kJ/mol (30%) off for Si, Ge and their compounds, and 44 (54%) too low for metals' oxides. It orders only 24 of 35 clear pairs of films rightly, and wrongly makes nitride faster than silica in dilute HF, and Ge slower than Si in H₂O₂.", "A metal starts with at most four neighbours here, fewer than it has in many solids, and so may react far more easily than its film. Its levels include its uptake of water, which is taken to be fast, so they aren't like for like with a nonmetal's. It can take up only the case's own few waters, which it shares with any second metal, so it may still have too few.", {"for": ["OH⁻", "H₃O⁺ (hydrolysis)"], "about": "Water's own path also runs in such a bath, so a barrier above water's doesn't mean that this etchant slows the step."}, {"for": ["HF with H₃O⁺", "HCl"], "about": "The etchant's parts start together, and the cost of bringing them together from a dilute bath is left out."}], "members": [{"member": "water", "note": "Hydrolysis. The cluster's form has OH(In) and OH(In)(In) in place of the named form's O(In)(In) and OH₂(In), since none was found that is clearly lower by ωB97M-V.", "ωB97M-V": 37.8, "PBE0-D3(BJ)": 29.4, "r²SCAN-D4": 33.1, "LC-ωPBE-D3(BJ)": 33.9, "ωB97M-V in C-PCM": 39.1}, {"member": "OH⁻", "note": "Hydrolysis. The cluster's form has OH(In) and OH(In)(In) in place of the named form's O(In)(In) and OH₂(In), since none was found that is clearly lower by ωB97M-V.", "ωB97M-V": 35.3, "PBE0-D3(BJ)": 29.2, "r²SCAN-D4": 29.7, "LC-ωPBE-D3(BJ)": 33.1, "ωB97M-V in C-PCM": 37.6}, {"member": "H₃O⁺ (hydrolysis)", "note": "Hydrolysis. The cluster's form has OH(In) and OH(In)(In) in place of the named form's O(In)(In) and OH₂(In), since none was found that is clearly lower by ωB97M-V.", "ωB97M-V": 42.4, "PBE0-D3(BJ)": 34.7, "r²SCAN-D4": 39.4, "LC-ωPBE-D3(BJ)": 38.7, "ωB97M-V in C-PCM": 44.1}, {"member": "HF", "note": "Binding first. The cluster's form has OH(In) and OH(In)(In) in place of the named form's O(In)(In) and OH₂(In), since none was found that is clearly lower by ωB97M-V.", "ωB97M-V": 45.2, "PBE0-D3(BJ)": 42.5, "r²SCAN-D4": 40.7, "LC-ωPBE-D3(BJ)": 41.8, "ωB97M-V in C-PCM": 48.6}, {"member": "F⁻", "note": "Binding first. The cluster's form has OH(In) and OH(In)(In) in place of the named form's O(In)(In) and OH₂(In), since none was found that is clearly lower by ωB97M-V.", "ωB97M-V": 36.6, "PBE0-D3(BJ)": 30.3, "r²SCAN-D4": 35.4, "LC-ωPBE-D3(BJ)": 33.8, "ωB97M-V in C-PCM": 40.4}, {"member": "HF₂⁻", "note": "Binding first. The cluster's form has OH(In) and OH(In)(In) in place of the named form's O(In)(In) and OH₂(In), since none was found that is clearly lower by ωB97M-V.", "ωB97M-V": 42.2, "PBE0-D3(BJ)": 44.9, "r²SCAN-D4": 42.1, "LC-ωPBE-D3(BJ)": 42.7, "ωB97M-V in C-PCM": 48.7}, {"member": "HF with H₃O⁺", "note": "Binding first. Its zero leaves out the coming together of HF and H₃O⁺ from a dilute bath, whose free energy is +21 kJ/mol by ωB97M-V at 1 mol/L, from three waters round each. The cluster's form has OH(In) and OH(In)(In) in place of the named form's O(In)(In) and OH₂(In), since none was found that is clearly lower by ωB97M-V. Its record lists a doubt.", "ωB97M-V": 50.6, "PBE0-D3(BJ)": 53.9, "r²SCAN-D4": 49.8, "LC-ωPBE-D3(BJ)": 52.5, "ωB97M-V in C-PCM": 48.5}, {"member": "H₃PO₄", "note": "Binding first. The cluster's form has OH(In) and OH(In)(In) in place of the named form's O(In)(In) and OH₂(In), since none was found that is clearly lower by ωB97M-V.", "ωB97M-V": 48.1, "PBE0-D3(BJ)": 41.7, "r²SCAN-D4": 44.7, "LC-ωPBE-D3(BJ)": 47.4, "ωB97M-V in C-PCM": 49.6}, {"member": "HCl", "note": "Binding first. Its zero leaves out the coming together of Cl⁻ and H₃O⁺ from a dilute bath, whose free energy is +22 kJ/mol by ωB97M-V at 1 mol/L, from three waters round each. The cluster's form has OH(In) and OH(In)(In) in place of the named form's O(In)(In) and OH₂(In), since none was found that is clearly lower by ωB97M-V.", "ωB97M-V": 39.8, "PBE0-D3(BJ)": 32.4, "r²SCAN-D4": 34.9, "LC-ωPBE-D3(BJ)": 36.6, "ωB97M-V in C-PCM": 44.1}, {"member": "H₂O₂, keeping its O–O bond", "note": "Binding first. The cluster's form has OH(In) and OH(In)(In) in place of the named form's O(In)(In) and OH₂(In), since none was found that is clearly lower by ωB97M-V.", "ωB97M-V": 48.4, "PBE0-D3(BJ)": 37.6, "r²SCAN-D4": 43.5, "LC-ωPBE-D3(BJ)": 43.0, "ωB97M-V in C-PCM": 45.4}], "agreement": {"margin": 4.0, "all methods": {"on_each_member's_sign": {"agree": 10, "disagree": 0}, "on_each_pair's_order": {"agree": 22, "disagree": 1, "too_close_to_tell": 22}}, "PBE0-D3(BJ) against ωB97M-V": {"on_each_member's_sign": {"agree": 10, "disagree": 0}, "on_each_pair's_order": {"agree": 26, "disagree": 1, "too_close_to_tell": 18}, "mean_difference": -4.98, "mean_absolute_difference_as_percent_of_the_mean_size": 14.5, "mean_absolute_difference_in_changes_between_members_as_percent_of_their_mean_size": 81.1}, "r²SCAN-D4 against ωB97M-V": {"on_each_member's_sign": {"agree": 10, "disagree": 0}, "on_each_pair's_order": {"agree": 27, "disagree": 0, "too_close_to_tell": 18}, "mean_difference": -3.31, "mean_absolute_difference_as_percent_of_the_mean_size": 7.8, "mean_absolute_difference_in_changes_between_members_as_percent_of_their_mean_size": 35.7}, "LC-ωPBE-D3(BJ) against ωB97M-V": {"on_each_member's_sign": {"agree": 10, "disagree": 0}, "on_each_pair's_order": {"agree": 28, "disagree": 0, "too_close_to_tell": 17}, "mean_difference": -2.29, "mean_absolute_difference_as_percent_of_the_mean_size": 6.5, "mean_absolute_difference_in_changes_between_members_as_percent_of_their_mean_size": 40.1}, "ωB97M-V in C-PCM against ωB97M-V": {"on_each_member's_sign": {"agree": 10, "disagree": 0}, "on_each_pair's_order": {"agree": 23, "disagree": 0, "too_close_to_tell": 22}, "mean_difference": 1.97, "mean_absolute_difference_as_percent_of_the_mean_size": 7.0, "mean_absolute_difference_in_changes_between_members_as_percent_of_their_mean_size": 51.7}}}, {"quantity": "the path's highest free energy above the separate reactants at 25 °C, in kJ/mol", "methods_and_checks": ["Each cluster is a free molecule, whose name gives the bond that breaks after a dash, or as atoms 1 and 2 of its SMILES, and one step's rate isn't a film's etch rate. The functionals' values are def2-TZVPD single points by PySCF 2.15.1, in SMD water unless another continuum is named, on B3LYP-D4's structures, which a learned potential proposed, and with B3LYP-D4's vibrations. Any CCSD(T) is Psi4 1.11's DLPNO, with MP2's correction to the basis limit and ωB97M-V's solvation. The separate reactants are the cluster alone, and the etchant with its waters, each at 1 mol/L but for water, which is pure. Every method's barrier is along the path whose top is the lowest found by ωB97M-V, though it may start from a minimum beside that path, and every method's highest free energy is on that same path, which needn't be the lowest by the other methods. These calculations missed their check against measurements. ωB97M-V's barriers are 13 kJ/mol (17%) off on average for molecules in water, and order 49 of 53 clearly different pairs rightly, but its differences are about as far off as the measured ones are large. Against films' etch rates it's 27 kJ/mol (30%) off for Si, Ge and their compounds, and 44 (54%) too low for metals' oxides. It orders only 24 of 35 clear pairs of films rightly, and wrongly makes nitride faster than silica in dilute HF, and Ge slower than Si in H₂O₂.", "A metal starts with at most four neighbours here, fewer than it has in many solids, and so may react far more easily than its film. Its levels include its uptake of water, which is taken to be fast, so they aren't like for like with a nonmetal's. It can take up only the case's own few waters, which it shares with any second metal, so it may still have too few.", {"for": ["OH⁻", "H₃O⁺ (hydrolysis)"], "about": "Water's own path also runs in such a bath, so a barrier above water's doesn't mean that this etchant slows the step."}, {"for": ["HF with H₃O⁺", "HCl"], "about": "The etchant's parts start together, and the cost of bringing them together from a dilute bath is left out."}], "members": [{"member": "water", "ωB97M-V": -23.7, "PBE0-D3(BJ)": -19.6, "r²SCAN-D4": -40.4, "LC-ωPBE-D3(BJ)": -22.1, "ωB97M-V in C-PCM": -51.1}, {"member": "OH⁻", "ωB97M-V": -50.0, "PBE0-D3(BJ)": -36.8, "r²SCAN-D4": -63.1, "LC-ωPBE-D3(BJ)": -38.7, "ωB97M-V in C-PCM": -89.4}, {"member": "H₃O⁺ (hydrolysis)", "ωB97M-V": -55.3, "PBE0-D3(BJ)": -39.0, "r²SCAN-D4": -61.9, "LC-ωPBE-D3(BJ)": -47.5, "ωB97M-V in C-PCM": -85.7}, {"member": "HF", "ωB97M-V": -48.3, "PBE0-D3(BJ)": -23.5, "r²SCAN-D4": -56.3, "LC-ωPBE-D3(BJ)": -34.3, "ωB97M-V in C-PCM": -74.2}, {"member": "F⁻", "ωB97M-V": -15.9, "PBE0-D3(BJ)": -6.6, "r²SCAN-D4": -29.7, "LC-ωPBE-D3(BJ)": -6.7, "ωB97M-V in C-PCM": -55.7}, {"member": "HF₂⁻", "ωB97M-V": -35.6, "PBE0-D3(BJ)": -18.9, "r²SCAN-D4": -52.4, "LC-ωPBE-D3(BJ)": -24.4, "ωB97M-V in C-PCM": -72.0}, {"member": "HF with H₃O⁺", "ωB97M-V": -107.3, "PBE0-D3(BJ)": -72.4, "r²SCAN-D4": -104.2, "LC-ωPBE-D3(BJ)": -90.2, "ωB97M-V in C-PCM": -138.9}, {"member": "H₃PO₄", "ωB97M-V": -79.8, "PBE0-D3(BJ)": -63.1, "r²SCAN-D4": -90.0, "LC-ωPBE-D3(BJ)": -71.7, "ωB97M-V in C-PCM": -100.9}, {"member": "HCl", "ωB97M-V": -87.2, "PBE0-D3(BJ)": -62.1, "r²SCAN-D4": -85.1, "LC-ωPBE-D3(BJ)": -74.7, "ωB97M-V in C-PCM": -119.7}, {"member": "H₂O₂, keeping its O–O bond", "ωB97M-V": -15.0, "PBE0-D3(BJ)": -13.6, "r²SCAN-D4": -36.4, "LC-ωPBE-D3(BJ)": -12.7, "ωB97M-V in C-PCM": -41.8}], "agreement": {"margin": 4.0, "all methods": {"on_each_member's_sign": {"agree": 10, "disagree": 0}, "on_each_pair's_order": {"agree": 36, "disagree": 3, "too_close_to_tell": 6}}, "PBE0-D3(BJ) against ωB97M-V": {"on_each_member's_sign": {"agree": 10, "disagree": 0}, "on_each_pair's_order": {"agree": 39, "disagree": 0, "too_close_to_tell": 6}, "mean_difference": 16.2, "mean_absolute_difference_as_percent_of_the_mean_size": 31.4, "mean_absolute_difference_in_changes_between_members_as_percent_of_their_mean_size": 32.1}, "r²SCAN-D4 against ωB97M-V": {"on_each_member's_sign": {"agree": 10, "disagree": 0}, "on_each_pair's_order": {"agree": 39, "disagree": 1, "too_close_to_tell": 5}, "mean_difference": -10.1, "mean_absolute_difference_as_percent_of_the_mean_size": 21.6, "mean_absolute_difference_in_changes_between_members_as_percent_of_their_mean_size": 25.3}, "LC-ωPBE-D3(BJ) against ωB97M-V": {"on_each_member's_sign": {"agree": 10, "disagree": 0}, "on_each_pair's_order": {"agree": 41, "disagree": 0, "too_close_to_tell": 4}, "mean_difference": 9.51, "mean_absolute_difference_as_percent_of_the_mean_size": 18.4, "mean_absolute_difference_in_changes_between_members_as_percent_of_their_mean_size": 15.3}, "ωB97M-V in C-PCM against ωB97M-V": {"on_each_member's_sign": {"agree": 10, "disagree": 0}, "on_each_pair's_order": {"agree": 40, "disagree": 1, "too_close_to_tell": 4}, "mean_difference": -31.1, "mean_absolute_difference_as_percent_of_the_mean_size": 60.1, "mean_absolute_difference_in_changes_between_members_as_percent_of_their_mean_size": 19.6}}}, {"quantity": "the free energy of the whole reaction with the neutral reagent, between separate molecules with no explicit water at 25 °C, in kJ/mol", "methods_and_checks": ["Each cluster is a free molecule, whose name gives the bond that breaks after a dash, or as atoms 1 and 2 of its SMILES, and one step's rate isn't a film's etch rate. The functionals' values are def2-TZVPD single points by PySCF 2.15.1, in SMD water unless another continuum is named, on B3LYP-D4's structures, which a learned potential proposed, and with B3LYP-D4's vibrations. Any CCSD(T) is Psi4 1.11's DLPNO, with MP2's correction to the basis limit and ωB97M-V's solvation. The separate reactants are the cluster alone, and the etchant with its waters, each at 1 mol/L but for water, which is pure.", "Against eight measured equilibria, ωB97M-V's net reactions are 28 kJ/mol (109%) too favourable for the four in which HF replaces a borate's OH, and 6 (47%) off on average for the rest.", {"for": ["HF"], "about": "Against the NBS tables (Wagman et al., J. Phys. Chem. Ref. Data 11, Suppl. 2, 1982), ωB97M-V in SMD hydrates a lone HF 14 kJ/mol (43%) too weakly, and a water 4 kJ/mol (16%) too strongly, which by itself makes the side with HF too high."}], "members": [{"member": "water", "note": "The form of [OH][In]([OH])(<-[OH2])[O][In]([OH])(<-[OH2])[F] that is used has OH(In) and OH(In)(In) in place of the named form's O(In)(In) and OH₂(In), since none was found that is clearly lower by ωB97M-V.", "ωB97M-V": 34.6, "PBE0-D3(BJ)": 38.3, "r²SCAN-D4": 40.4, "LC-ωPBE-D3(BJ)": 35.9, "CCSD(T)": 33.3, "ωB97M-V in C-PCM": 38.4}, {"member": "HF", "note": "The form of [OH][In]([OH])(<-[OH2])[O][In]([OH])(<-[OH2])[F] that is used has OH(In) and OH(In)(In) in place of the named form's O(In)(In) and OH₂(In), since none was found that is clearly lower by ωB97M-V.", "ωB97M-V": -1.0, "PBE0-D3(BJ)": 4.0, "r²SCAN-D4": 3.9, "LC-ωPBE-D3(BJ)": -2.4, "CCSD(T)": 1.0, "ωB97M-V in C-PCM": 7.0}, {"member": "H₃PO₄", "note": "The form of [OH][In]([OH])(<-[OH2])[O][In]([OH])(<-[OH2])[F] that is used has OH(In) and OH(In)(In) in place of the named form's O(In)(In) and OH₂(In), since none was found that is clearly lower by ωB97M-V.", "ωB97M-V": -7.0, "PBE0-D3(BJ)": -5.6, "r²SCAN-D4": -1.2, "LC-ωPBE-D3(BJ)": -8.8, "CCSD(T)": -9.0, "ωB97M-V in C-PCM": -4.1}, {"member": "HCl", "note": "The form of [OH][In]([OH])(<-[OH2])[O][In]([OH])(<-[OH2])[F] that is used has OH(In) and OH(In)(In) in place of the named form's O(In)(In) and OH₂(In), since none was found that is clearly lower by ωB97M-V.", "ωB97M-V": -49.9, "PBE0-D3(BJ)": -49.9, "r²SCAN-D4": -43.6, "LC-ωPBE-D3(BJ)": -46.8, "CCSD(T)": -50.2, "ωB97M-V in C-PCM": -44.5}, {"member": "H₂O₂, keeping its O–O bond", "note": "The form of [OH][In]([OH])(<-[OH2])[O][In]([OH])(<-[OH2])[F] that is used has OH(In) and OH(In)(In) in place of the named form's O(In)(In) and OH₂(In), since none was found that is clearly lower by ωB97M-V.", "ωB97M-V": 49.5, "PBE0-D3(BJ)": 52.4, "r²SCAN-D4": 50.7, "LC-ωPBE-D3(BJ)": 53.0, "CCSD(T)": 48.8, "ωB97M-V in C-PCM": 54.6}], "agreement": {"margin": 4.0, "all methods": {"on_each_member's_sign": {"agree": 3, "disagree": 0, "too_close_to_tell": 2}, "on_each_pair's_order": {"agree": 10, "disagree": 0}}, "PBE0-D3(BJ) against ωB97M-V": {"on_each_member's_sign": {"agree": 4, "disagree": 0, "too_close_to_tell": 1}, "on_each_pair's_order": {"agree": 10, "disagree": 0}, "mean_difference": 2.6, "mean_absolute_difference_as_percent_of_the_mean_size": 9.2, "mean_absolute_difference_in_changes_between_members_as_percent_of_their_mean_size": 5.1}, "r²SCAN-D4 against ωB97M-V": {"on_each_member's_sign": {"agree": 3, "disagree": 0, "too_close_to_tell": 2}, "on_each_pair's_order": {"agree": 10, "disagree": 0}, "mean_difference": 4.8, "mean_absolute_difference_as_percent_of_the_mean_size": 16.9, "mean_absolute_difference_in_changes_between_members_as_percent_of_their_mean_size": 4.6}, "LC-ωPBE-D3(BJ) against ωB97M-V": {"on_each_member's_sign": {"agree": 4, "disagree": 0, "too_close_to_tell": 1}, "on_each_pair's_order": {"agree": 10, "disagree": 0}, "mean_difference": 0.94, "mean_absolute_difference_as_percent_of_the_mean_size": 7.8, "mean_absolute_difference_in_changes_between_members_as_percent_of_their_mean_size": 6.3}, "CCSD(T) against ωB97M-V": {"on_each_member's_sign": {"agree": 4, "disagree": 0, "too_close_to_tell": 1}, "on_each_pair's_order": {"agree": 10, "disagree": 0}, "mean_difference": -0.46, "mean_absolute_difference_as_percent_of_the_mean_size": 4.4, "mean_absolute_difference_in_changes_between_members_as_percent_of_their_mean_size": 3.7}, "ωB97M-V in C-PCM against ωB97M-V": {"on_each_member's_sign": {"agree": 4, "disagree": 0, "too_close_to_tell": 1}, "on_each_pair's_order": {"agree": 10, "disagree": 0}, "mean_difference": 5.04, "mean_absolute_difference_as_percent_of_the_mean_size": 17.7, "mean_absolute_difference_in_changes_between_members_as_percent_of_their_mean_size": 4.9}}}]}